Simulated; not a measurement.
{"property": "binding energies and charge levels of a defect pair", "host": "silicon", "formula": "Si", "space_group": "Fd-3m", "defect": "Bi on a site of Si next to an interstitial C", "symbol": "Bi_Si–C_i", "method": "The defects' values and the gaps are calculated by DFT, and not measured. The main ones are the hybrid HSE06's, with r²SCAN's beside them where those were obtained. The program is the DFT code, a plane-wave PAW code, at 420 eV, with one mean-value k-point in each supercell. In every functional the cell is held at r²SCAN's lattice, and the host's sites and the distances between them are r²SCAN's. At each charge r²SCAN relaxed many starts in the small cell (sites, bonds made or broken, spins and random moves), and the best of those in the main cell. HSE06 then relaxed the best few at the charges that might be stable, with further starts where a carrier might settle on one atom. In the main cell the lowest states' energies add r²SCAN's change from that k-point to a 2×2×2 mesh. Charged cells have Kumagai and Oba's correction (Phys. Rev. B 89, 195205), by our own code, with the static permittivity. Band edges are the perfect crystal's in the same functional, a hybrid's from a coarse mesh plus r²SCAN's change to a fine one, and they aren't shifted to the measured gap. As a check of the size, r²SCAN's lowest structures were relaxed again in the large cell. There is no spin–orbit coupling, dispersion term or vibrational energy. Each run's spin is collinear and fixed. Open shells with no net spin were tried only on dangling bonds in a covalent crystal, or where some moments had turned over by themselves. Holes on separate anions were mostly tried only with parallel spins, so their net spin is undecided.", "known_error": "Against 60 measured levels of pairs, most of them in Si and none a deep one in an oxide, this method's HSE06 missed by 0.09 eV on average and by at most 0.42, so close levels or spins may be in the wrong order, and 14 of the 60 came out metastable or at or beyond a band's edge. Against 18 measured binding energies HSE06 missed by 0.21 eV on average and by at most 0.74, nearly always binding too strongly. Other functionals' values weren't checked against measurements. Levels in wide-gap oxides and nitrides are probably less sure, since they move with the share of exact exchange. The large cell moved about 95% of r²SCAN's levels and bindings by 0.09 eV or less, though it tends to move a layered host's further. Searching 61 defects again, with three times the random moves, found a lower state in HSE06 for 5 of them, by 0.2 to 0.5 eV, and at 7 of 183 stable charges.", "definitions": "The two parts are nearest neighbours of their kinds of site, and an interstitial lies beside its partner or on an atom beside it. A binding energy is the separate parts' energy less the pair's, so it's positive where they attract. At a fixed charge the parts share it in the cheapest way that their counted states allow, which may leave a hole (h⁺) or an electron (e⁻) to the crystal. At a given Fermi level each has its own stable charge, and electrons come and go at that level. A neutral defect is the lowest of its neutral state and its charged ones with their carriers given to the crystal, at the band's edge or self-trapped. Each charge has the lowest sites, shape and spin that were found for it, so a level may join states on unlike sites. Levels are thermodynamic. Stable charges, structures and unlabelled values are HSE06's. A level at or just beyond an edge is of a localised state, and may lie inside the real gap, above all where HSE06's is too narrow. Another functional's values are for the same charges, from its own valence band, and may lie outside its own gap. They're left out where no such state was obtained in it, or its lowest isn't counted. A state isn't counted if a carrier has over 30% of its weight spread on the far half of the atoms, so shallow, hydrogen-like levels are missing, and such a donor or acceptor shows as charged across the gap. Nor is one in which the host breaks down at an extreme charge, by joining its anions with more holes than the parts bring or by further atoms leaving their sites, though most that have a milder charge's shape do count, as do most pairs with v_O at +2. Such states weren't searched in full. A state's energy is its cell's less the perfect cell's, with its electrons exchanged at the valence band's top and no reservoir for its atoms. Its nearest atoms are in Å from its middle. An atom's moment is the spin in its share of the cell, which can be a neighbour's dangling bond's. A small v is a vacancy.", "notes_with_values_in_HSE06_unless_they_name_another_method": ["Some of these results are doubtful; see the notes after them."], "band_gap_eV": {"HSE06": 1.14, "r2SCAN": 0.77}, "binding_energies": {"at_fixed_charge": [{"reaction": "Bi_Si(+1) + C_i(0) → Bi_Si–C_i(+1)", "binding_eV": {"HSE06": 0.44, "r2SCAN": 0.45, "r2SCAN_in_the_large_cell": 0.46}}, {"reaction": "Bi_Si(+1) + C_i(-1) → Bi_Si–C_i(0)", "binding_eV": {"HSE06": 0.82, "r2SCAN": 0.8, "r2SCAN_in_the_large_cell": 0.79}}, {"reaction": "Bi_Si(0) + C_i(-1) → Bi_Si–C_i(-1)", "binding_eV": {"HSE06": 1.14}}], "by_fermi_level_in_HSE06": [{"fermi_level": "the valence band's top", "reaction": "Bi_Si(+1) + C_i(+1) + e⁻ → Bi_Si–C_i(+1)", "binding_eV": {"HSE06": 0.11}}, {"fermi_level": "mid-gap", "reaction": "Bi_Si(+1) + C_i(0) → Bi_Si–C_i(+1)", "binding_eV": {"HSE06": 0.44}}, {"fermi_level": "the conduction band's bottom", "reaction": "Bi_Si(0) + C_i(-1) → Bi_Si–C_i(-1)", "binding_eV": {"HSE06": 1.14}}], "between_neutral_defects_in_HSE06": {"binding_eV": {"HSE06": 0.91}, "with_their_carriers_in_the_crystal": []}}, "stable_charges_in_HSE06": [1, 0, -1], "charge_transition_levels": [{"transition": "(+1/0)", "above_valence_band_eV": {"HSE06": 0.63, "r2SCAN": 0.36, "r2SCAN_in_the_large_cell": 0.36}, "below_conduction_band_in_HSE06_eV": 0.52}, {"transition": "(0/-1)", "above_valence_band_eV": {"HSE06": 0.79, "r2SCAN": 0.6, "r2SCAN_in_the_large_cell": 0.62}, "below_conduction_band_in_HSE06_eV": 0.35}], "levels_at_or_just_beyond_an_edge_in_HSE06": [{"transition": "(+2/+1)", "above_valence_band_eV": {"HSE06": 0.01, "r2SCAN": -0.16, "r2SCAN_in_the_large_cell": -0.16}, "below_conduction_band_in_HSE06_eV": 1.13}], "parts_alone": {"Bi_Si": {"stable_charges_in_HSE06": [1, 0], "charge_transition_levels": [{"transition": "(+1/0)", "above_valence_band_eV": {"HSE06": 1.1}, "below_conduction_band_in_HSE06_eV": 0.04}]}, "C_i": {"stable_charges_in_HSE06": [1, 0, -1], "charge_transition_levels": [{"transition": "(+1/0)", "above_valence_band_eV": {"HSE06": 0.33, "r2SCAN": 0.13, "r2SCAN_in_the_large_cell": 0.12}, "below_conduction_band_in_HSE06_eV": 0.82}, {"transition": "(0/-1)", "above_valence_band_eV": {"HSE06": 1.01, "r2SCAN": 0.7, "r2SCAN_in_the_large_cell": 0.69}, "below_conduction_band_in_HSE06_eV": 0.13}]}}, "states": [{"method": "HSE06, with r²SCAN's change to the finer mesh in its energy", "charge": 3, "stable_for_fermi_levels_eV": null, "net_spin_μB": 0, "structure": "One C lies between the sites, with 3 Si at 1.77 to 1.82 Å. One Bi lies on a 4-fold site of Si, with 4 Si at 2.63 to 2.76 Å. Those two atoms are 3.87 Å apart.", "energy_eV": {"HSE06": -12010.155}, "of_which_Kumagai_Oba_correction_eV": 1.034}, {"method": "HSE06, with r²SCAN's change to the finer mesh in its energy", "charge": 2, "stable_for_fermi_levels_eV": null, "net_spin_μB": 1, "structure": "One C lies between the sites, with 3 Si at 1.77 to 1.84 Å. One Bi lies on a 4-fold site of Si, with 4 Si at 2.63 to 2.75 Å. Those two atoms are 3.88 Å apart. Its largest moments, in μB, are 0.55 on C.", "energy_eV": {"HSE06": -12010.805}, "of_which_Kumagai_Oba_correction_eV": 0.568}, {"method": "HSE06, with r²SCAN's change to the finer mesh in its energy", "charge": 1, "stable_for_fermi_levels_eV": [0.01, 0.63], "net_spin_μB": 0, "structure": "One Bi lies on a 4-fold site of Si, with 4 Si at 2.63 to 2.76 Å. One C lies between the sites, with 3 Si at 1.73 to 1.81 Å. Those two atoms are 3.86 Å apart.", "energy_eV": {"HSE06": -12010.796}, "of_which_Kumagai_Oba_correction_eV": 0.184, "nearest_atoms": ["Bi 1.31 -1.31 0.54", "C -1.31 1.31 -0.54", "Si -1.19 1.18 1.19", "Si -0.17 0.18 -1.26", "Si -2.54 2.54 -1.04", "Si 2.98 0.00 2.08", "Si 0.00 -2.99 2.09", "Si 2.92 -2.92 -0.89", "Si -4.02 1.22 -2.25", "Si -1.22 4.03 -2.25"], "next_state_found": {"method": "HSE06, with r²SCAN's change to the finer mesh in its energy", "higher_by_eV": {"HSE06": 0.12}, "net_spin_μB": 0, "structure": "One Bi lies 0.30 Å from a 4-fold site of Si, with 4 Si at 2.63 to 3.00 Å. One C lies between the sites, with 4 Si at 1.79 to 1.95 Å. Those two atoms are 4.63 Å apart."}}, {"method": "HSE06, with r²SCAN's change to the finer mesh in its energy", "charge": 0, "stable_for_fermi_levels_eV": [0.63, 0.79], "net_spin_μB": 1, "structure": "One Si lies between the sites, with 1 C at 1.90 Å and 4 Si at 2.33 to 2.93 Å. One Bi lies 0.39 Å from a 4-fold site of Si, with 4 Si at 2.64 to 3.19 Å. One C lies between the sites, with 3 Si at 1.81 to 1.90 Å. A 4-fold site of Si is empty, 1.25 Å from the Si, 1.97 Å from the Bi and 3.12 Å from the C. Of the host's other atoms, these have drawn apart: Si–Si from 2.36 to 3.20 Å. Its largest moments, in μB, are 0.52 on C.", "energy_eV": {"HSE06": -12010.167}, "of_which_Kumagai_Oba_correction_eV": 0, "nearest_atoms": ["Si -0.47 0.37 -0.35", "Bi 1.17 -1.41 1.73", "C -0.75 1.32 -1.97", "Si 0.34 2.76 -1.84", "Si -1.55 0.79 -3.52", "Si -1.34 1.14 1.77", "Si 1.68 1.21 -0.70", "Si -1.43 -1.69 -0.90", "Si 2.83 -3.06 0.52", "Si -0.01 -3.09 3.39", "Si 2.85 -0.22 3.40", "Si -2.96 -0.50 -2.23", "Si -1.30 3.96 -0.66", "Si -2.75 2.53 0.54"], "next_state_found": {"method": "HSE06, with r²SCAN's change to the finer mesh in its energy", "higher_by_eV": {"HSE06": 0.03}, "net_spin_μB": 1, "structure": "One Bi lies 0.33 Å from a 4-fold site of Si, with 5 Si at 2.64 to 3.29 Å. One C lies between the sites, with 3 Si at 1.76 to 1.79 Å. Those two atoms are 3.84 Å apart. Of the host's other atoms, these have drawn apart: Si–Si from 2.36 to 3.11 Å. Its largest moments, in μB, are 0.38 on Si and 0.14 on Si."}}, {"method": "HSE06, with r²SCAN's change to the finer mesh in its energy", "charge": -1, "stable_for_fermi_levels_eV": [0.79, 1.14], "net_spin_μB": 0, "structure": "One Si lies between the sites, with 1 C at 1.84 Å and 4 Si at 2.32 to 2.85 Å. One Bi lies 0.42 Å from a 4-fold site of Si, with 4 Si at 2.65 to 3.20 Å. One C lies between the sites, with 3 Si at 1.78 to 1.84 Å. A 4-fold site of Si is empty, 1.29 Å from the Si, 1.94 Å from the Bi and 3.10 Å from the C. Of the host's other atoms, these have drawn apart: Si–Si from 2.36 to 3.16 Å.", "energy_eV": {"HSE06": -12009.375}, "of_which_Kumagai_Oba_correction_eV": 0.02, "nearest_atoms": ["Si -0.46 0.39 -0.39", "Bi 1.15 -1.37 1.75", "C -0.72 1.25 -1.98", "Si -1.57 0.81 -3.49", "Si 0.31 2.72 -1.82", "Si -1.32 1.13 1.80", "Si 1.68 1.25 -0.64", "Si -1.44 -1.67 -0.87", "Si 2.82 -3.04 0.55", "Si -0.02 -3.07 3.42", "Si 2.84 -0.20 3.42", "Si -2.97 -0.49 -2.21", "Si -1.28 3.97 -0.66", "Si -2.72 2.53 0.56"], "next_state_found": {"method": "HSE06, with r²SCAN's change to the finer mesh in its energy", "higher_by_eV": {"HSE06": 0.29}, "net_spin_μB": 0, "structure": "One Bi lies on a 4-fold site of Si, with 4 Si at 2.65 to 2.84 Å. One C lies between the sites, with 3 Si at 1.77 to 1.78 Å. Those two atoms are 4.22 Å apart. Of the host's other atoms, these have drawn apart: Si–Si from 2.36 to 3.24 Å."}}], "search": {"charges_tried": [-3, -2, -1, 0, 1, 2, 3, 4, 5], "r2SCAN_relaxations_in_the_small_cell": 608, "r2SCAN_relaxations_in_the_main_cell": 50, "HSE06_relaxations": 16}, "host_crystal": {"lattice": "relaxed in r²SCAN", "primitive_cell_Å": ["0.0000 2.7221 -2.7221", "-2.7221 -2.7221 0.0000", "0.0000 2.7221 2.7221"], "atoms_Å": ["Si -2.0415 0.6805 -2.0416", "Si -0.6805 2.0416 2.0416"], "static_permittivity_in_r2SCAN_xx_yy_zz": [11.7, 11.7, 11.7], "supercells": {"small": {"atoms": 64, "nearest_image_Å": 10.9}, "main": {"atoms": 216, "nearest_image_Å": 16.3, "matrix": [[-3, -6, -3], [-3, 0, 3], [-3, 0, -3]], "k_point": [0.23, -0.23, -0.25]}, "large": {"atoms": 512, "nearest_image_Å": 21.8}}}, "notes_on_the_results": {"notes_with_values_in_HSE06_unless_they_name_another_method": ["Bi_Si–C_i(0) has more of the host's atoms off their sites than at +1, so its further carriers may be held by the rearranged host as much as by the defect.", "Bi_Si–C_i(-1) has more of the host's atoms off their sites than at +1, so its further carriers may be held by the rearranged host as much as by the defect."]}, "run_times": ["search of many r²SCAN relaxations, four at a time, in the small cell, 14 runs (64 to 65 atoms): 522 to 1,709 s each on 16 vCPUs (AMD EPYC, Intel Xeon).", "r²SCAN relaxation, in the main cell, 51 runs: 70 to 446 s each on 8 vCPUs (AMD EPYC, Intel Xeon).", "HSE06 band edges, in the primitive cell (2 atoms): 7 s on 32 vCPUs (AMD EPYC).", "r²SCAN band edges, in the primitive cell, 2 runs (2 atoms): 6 to 14 s each on 32 vCPUs (AMD EPYC).", "HSE06 relaxation, in the main cell, 17 runs: 7 to 21 s each on one H100.", "r²SCAN single point, in the main cell on 2×2×2 k-points, 26 runs: 87 to 336 s each on 16 vCPUs (AMD EPYC, Intel Xeon).", "r²SCAN single point, in the main cell, 10 runs: 68 to 135 s each on 8 vCPUs (AMD EPYC).", "r²SCAN relaxation, in the large cell: 113 s on 32 vCPUs (AMD EPYC).", "r²SCAN relaxation, in the large cell, 4 runs: 9 to 17 s each on one H100."]}